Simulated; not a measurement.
{"formula": "Au3Sn4As", "space_group": "Cmmm", "property": "optical response and colour of a metal", "method": {"name": "r²SCAN", "program": "dft", "known_error": "In our tests on 21 metals, its reflectance near 633 nm missed the measured one by 4 percentage points in the median, but by 19 to 28 in copper, TiN and AuAl₂, and in an earlier test by 38 in VN."}, "notes": ["The spectrum is that of independent particles, without local fields or spin–orbit coupling. The free electrons' damping isn't calculated, but taken as 0.1 eV. The transitions between bands are smeared by 0.1 eV, and their lifetimes, which would smooth peaks and dips, are left out.", "A reflectance is a flat surface's at normal incidence, and the colour is that of its mirror reflection in daylight. They and ε are means over polarisations. The film is free-standing and has that mean ε, and the sunlight is AM1.5G. The sphere is far smaller than the wavelength, and a value for a range is a mean over photon energy.", "r²SCAN puts the filled d bands of Au too high, so any transitions from them begin too low, in a true metal by some tenths of an eV.", "The lowest plasmon is taken as the first energy at which ε₁ rises through zero with an ε₂ under 2, or under 5 if that zero is sharp. The strongest peak of energy loss can lie far higher. Over 8 eV ε₁ often grazes zero, so the plasmon can be many eV wide, and another zero could have counted. Its energy hasn't been tested against measurement."], "structure": {"cell": {"a": 8.279, "b": 11.415, "c": 3.918}, "sites": [["Au", "2a", 0, 0, 0], ["Au", "4f", 0.25, 0.25, 0.5], ["Sn", "4h", 0.2505, 0, 0.5], ["Sn", "4i", 0, 0.2503, 0], ["As", "2b", 0.5, 0, 0]], "relaxed_in": "r²SCAN", "starting_structure": "a calculated one from the Alexandria database"}, "values": {"unscreened_plasma_energy_of_free_electrons_eV": 6.53, "least_unscreened_plasma_energy_over_polarisations_eV": 6.2, "polarisation_of_plasmon_and_onset": "none, as they are those of the mean ε", "lowest_plasmon_eV": 11.3, "interband_onset_eV": null, "reflectance_percent": {"450 nm": 82, "550 nm": 82, "633 nm": 83, "650 nm": 83}, "permittivity_at_633_nm": {"ε1": -33, "ε2": 23}, "interband_ε2": {"0.5 eV": 170, "0.75 eV": 110, "1 eV": 86, "1.25 eV": 60, "1.5 eV": 42, "2 eV": 21, "3 eV": 7.6, "5 eV": 2.8}, "plasmonic_quality_−ε1/ε2_at_633_nm": 1.4, "colour_CIELAB": {"L*": 93, "a*": 0, "b*": 0, "C*": 0}, "sunlight_absorbed_by_an_opaque_piece_percent": 17, "daylight_through_a_10_nm_film_percent": 14, "width_of_hyperbolic_range_eV": 0.0, "absorption_of_a_small_sphere_in_water_um2_per_um3": {"400 to 700 nm": 6.6, "700 to 1350 nm": 1.5}, "mean_interband_ε2_from_800_to_2500_nm": 87}, "ground_state": {"method": "r²SCAN", "program": "dft", "energy_above_hull_meV_per_atom": 35, "magnetic_order": "none"}, "notes_on_the_results": {"notes": ["The free electrons' plasma energy is 6.53 eV (6.2 along a, 6.7 along b and 6.7 along c). With the transitions between bands, the lowest plasmon lies at 11.30 eV, where the mean ε₁ rises through zero and ε₂, with the free electrons' part, is 1.2.", "The mean ε₂ of the transitions between bands is already over 1 at 0.3 eV, the lowest energy that is looked at, so no onset is given. A clear window, in which it stays under 1 just above the plasmon, is looked for only where the plasmon lies under 5 eV.", "At 633 nm, depending on the polarisation, it reflects 82% along a, 84% along b and 84% along c, a contrast of 2 points.", "The absorption of a small sphere of it in water has no strong, clear peak between 0.5 and 5 eV, but rises to 184 μm² per μm³ by 5 eV. The sphere's plasmon needs ε₁ near −3.5 and a small ε₂."]}, "run_times": {"this_property": ["r²SCAN single point with independent-particle optics (8 atoms, 324 k-points, 119 bands, k·p interpolation between the k-points): 99 s on 4 vCPUs (AMD EPYC)."]}}